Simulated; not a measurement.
{"formula": "VN", "space_group": "Fm-3m", "property": "dilute substitutional solute", "of": {"solute": "Bi"}, "method": {"name": "r²SCAN supercell, relaxed in a fixed cell and corrected for its strain", "program": "dft", "known_error": "In pure non-magnetic metals, plain r²SCAN missed 22 measured heats of solution by 0.13 eV on average and up to 0.5, 32 changes of volume by 0.6 Å³ and up to 3.8, with transition metals' the worst, and 18 bindings with a vacancy by 0.07 eV and up to 0.2, and all three heats at saturation were 0.3 to 0.7 eV too high; no compound was checked; no magnet was checked in this functional."}, "notes": ["Those differ slightly, which adds to the error of any difference between the runs, and can by itself fail a check.", "One atom of Bi took the place of one of V or N in an antiferromagnetic supercell of 88 atoms that repeats every 9.7 Å, and the atoms were relaxed in the fixed cell. Each of two unlike sites was calculated.", "No site between the atoms was calculated. Each relaxation kept its starting symmetry, so a lower form with less would have been missed. Zero-point motion and the entropy of vibrations are left out.", "The remaining notes are on the crystal's structure and ground state.", "A real form can lie above another if it is made at high pressure or temperature. DFT can also misrank two forms, as r²SCAN puts rutile above anatase, and hcp Co above bcc.", "r²SCAN can give a metal moments that are too large, or that the real one lacks, and can choose the wrong order."], "caution": "Some of these results are doubtful; see the notes after them.", "values": {"replaces": "V", "heat_of_solution_from_its_element_eV": 6.77, "chemical_potential_of_the_replaced_atom_for_that_heat_from_its_element_eV": -1.42, "heat_of_solution_at_saturation_eV": 6.77, "change_of_volume_Å3_per_solute_atom": 15.7}, "structure": {"cell": {"a": 4.148}, "sites": [["V", "4a", 0, 0, 0], ["N", "4b", 0.5, 0.5, 0.5]], "relaxed_in": "r²SCAN", "starting_structure": "a measured one from the Crystallography Open Database"}, "ground_state": {"method": "r²SCAN", "program": "dft", "energy_above_hull_meV_per_atom": 132, "magnetic_order": "antiferromagnetic"}, "notes_on_the_results": {"notes": ["Its heat of solution on V is 6.77 eV, counted from rhombohedral Bi (space group R-3m). That is for the growth of the host that favours the solute most, with a chemical potential, counted from the element at 0 K, of −1.42 eV for V, in equilibrium with N₂ gas at 1000 K and 1 bar. It would be 9.22 eV on N, in the growth that favours each. None of the compounds of Bi that were calculated would form first in that growth, so the heat at saturation is the same. The higher that is, the less dissolves.", "Relaxing moves the nearest atoms: 6 N by 0.17 Å outwards on average. By the cell's stress and the host's bulk modulus, each atom of Bi would swell the crystal by 15.7 Å³, or 177% of a mean atom's volume. For the fixed cell's strain, 0.18 eV has been taken off its energy there. For so large a misfit, larger cells changed the heats by up to 0.2 eV in our tests. The Bi has next to no moment.", "With the Bi on N, a check fails. It changes the moments of atoms over 5.1 Å away by up to 0.3 μB, so the supercell has left the crystal's magnetic state. That bears only on a much dearer site's figure.", "The remaining notes are on the crystal's structure and ground state.", "The crystal lies 132 meV per atom above another structure of this formula, one from the Materials Project in space group P-6m2.", "In its magnetic order, a distortion strains the crystal by up to 2.0%, which is averaged out in the structure that is given."]}, "run_times": {"this_property": ["Choice of a supercell: 2 s on 16 vCPUs (AMD EPYC).", "r²SCAN single point, 5 runs (spin-polarised): from 24 s (4 atoms, 4,620 k-points) to 9.2 min (88 atoms, 210 k-points) on 16 vCPUs (AMD EPYC), summing to 19 min.", "r²SCAN relaxation in a fixed cell, 3 runs (88 atoms, 3×3×3 k-mesh, spin-polarised): from 2.3 min (5 steps) to 2.8 min (8 steps) on 16 vCPUs (AMD EPYC), summing to 7.6 min.", "r²SCAN relaxation in a fixed cell (88 atoms, 3×3×3 k-mesh, spin-polarised, 14 steps): 52 min on 16 vCPUs (AMD EPYC).", "Together these used 21 vCPU-hours.", "Its runs, timed or not, include those on the perfect crystal, but not any shared ones behind its elements' energies and its competing phases."]}}